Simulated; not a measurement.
{"material": "amorphous Si₉₀Al₁₀ oxide", "nominal_atomic_percent": {"Al": 3.39, "O": 66.1, "Si": 30.51}, "how_its_cells_were_made": "The learned potential PET-MAD-S 1.6 cooled 6 melts of about 100 atoms (starting temperature 3900 to 4500 K) at 85 to 99 K/ps, with its pressure corrected to DFT's, to 45% of their starting temperature, and then to 300 K in a few ps. VASP, in r²SCAN+rVV10 without spin, then relaxed each glass's atoms and volume at 0 K. Springs kept the hot anions from pairing. So fast a quench leaves more disorder than a real glass has, and the composition may really crystallise or unmix.", "cell": "Number 6 of 6. One cell's values scatter about the glass's.", "atoms_in_the_cell": {"Al": 2, "O": 65, "Si": 31}, "structure": {"method": "A learned potential's quench, last relaxed in r²SCAN+rVV10 by our DFT code.", "cubic_cell_side_angstrom": 11.294, "positions_angstrom": {"Al": [[9.78, 8.23, 5.41], [10.03, 0.76, 7.3]], "O": [[9.88, 1.27, 2.97], [4.73, 9.42, 8.97], [8.4, 0.51, 7.85], [9.85, 6.18, 0.32], [4.0, 8.81, 1.99], [5.9, 1.28, 7.3], [11.09, 10.82, 7.92], [3.84, 0.12, 2.03], [0.34, 2.58, 4.49], [4.06, 2.16, 9.24], [2.06, 4.59, 7.09], [8.44, 8.9, 4.62], [2.23, 0.87, 5.27], [8.02, 7.93, 11.21], [4.01, 5.7, 5.52], [1.29, 6.18, 9.04], [4.08, 10.4, 5.85], [10.76, 7.13, 4.57], [8.27, 5.46, 5.28], [7.02, 3.48, 6.38], [7.2, 1.62, 2.88], [2.24, 2.0, 2.84], [1.72, 10.01, 1.22], [8.62, 1.31, 0.7], [1.14, 3.62, 9.43], [10.46, 8.96, 0.43], [7.35, 5.41, 10.68], [8.24, 10.59, 2.52], [9.87, 0.92, 5.58], [4.47, 3.46, 6.98], [6.09, 3.83, 9.07], [1.53, 9.75, 6.22], [1.26, 7.75, 11.14], [6.26, 6.01, 6.77], [8.45, 3.14, 10.07], [8.22, 4.98, 8.11], [3.05, 2.09, 0.38], [5.4, 8.14, 5.43], [11.12, 5.51, 2.48], [0.74, 7.99, 2.39], [6.62, 8.61, 2.56], [10.93, 2.14, 7.9], [3.55, 4.73, 9.14], [3.9, 11.24, 10.52], [5.39, 2.08, 4.81], [10.54, 8.54, 6.88], [6.48, 10.08, 7.0], [9.98, 3.6, 0.89], [9.46, 7.63, 2.34], [3.37, 7.48, 9.94], [4.8, 2.57, 2.31], [2.47, 10.0, 3.78], [6.31, 10.38, 4.4], [6.42, 11.25, 9.46], [6.04, 7.23, 9.44], [8.61, 5.08, 2.53], [2.82, 3.42, 4.88], [6.64, 4.03, 3.69], [9.13, 3.24, 4.41], [5.68, 7.1, 0.73], [1.7, 1.11, 9.53], [10.72, 1.82, 10.49], [4.16, 7.3, 7.54], [5.73, 9.66, 0.2], [1.3, 8.75, 8.64]], "Si": [[1.95, 4.78, 8.71], [3.26, 4.38, 6.05], [4.6, 7.83, 8.99], [0.44, 2.14, 9.27], [0.45, 9.48, 7.43], [6.89, 0.1, 7.91], [7.5, 5.01, 6.65], [7.46, 9.59, 3.54], [5.5, 8.58, 1.4], [0.72, 8.75, 0.96], [4.56, 3.56, 8.75], [3.49, 1.7, 1.88], [5.78, 2.49, 6.3], [1.88, 2.18, 4.39], [9.42, 2.45, 11.18], [10.13, 1.97, 4.42], [9.41, 7.73, 0.7], [8.2, 4.46, 3.95], [2.99, 10.05, 2.26], [4.97, 6.82, 6.24], [8.5, 0.86, 2.25], [6.01, 2.57, 3.37], [6.78, 6.91, 10.85], [10.87, 7.05, 3.0], [5.23, 10.41, 10.15], [7.58, 4.35, 9.49], [2.56, 10.56, 5.3], [9.89, 5.06, 1.52], [5.56, 9.76, 5.7], [1.78, 7.6, 9.64], [3.11, 1.31, 10.25]]}}, "density": {"method": "The volume that VASP's r²SCAN+rVV10 gave after the learned potential's quench.", "known_error": "It was 4% from the measured density (root mean square) in 45 oxide glasses and dense films.", "g_per_cm3": 2.26}, "thermal_conductivity": {"method": "Calculated by the harmonic theory of Allen and Feldman, in r²SCAN+rVV10 without spin, by our plane-wave PAW DFT code. That relaxed the cell's atoms again at its volume, to 0.003 eV/Å, and found its force constants by perturbation theory, at 500 eV and Γ. They were interpolated to 4×4×4 wavevectors, with the long-ranged forces of the Born charges. A mode's diffusivity sums its couplings to the others by the heat flux, and we gave that sum's delta function a Gaussian's standard deviation of 1.5 meV, which is four spacings of the lower half of the modes. The modes have Bose–Einstein statistics, and the structure is frozen at every temperature. Anharmonicity, the long free paths of sound waves, any electrons' heat and a film's interfaces are left out.", "known_error": "It usually reads low, and it failed its check on films. For about 55 bulk oxide glasses at room temperature, it gave a median 0.8 of the measured value, and 0.65 to 1.1 for eight in ten. About a quarter of those were measured as diffusivities, which we multiplied by our own heat capacities. For 19 oxide and nitride films the median was 0.8 too, but that range was 0.5 to 1.6, and it predicted the changes between one laboratory's films no better than assuming none. In–Zn and In–Ga–Zn oxides read 0.45 to 0.75, and no oxide of Hf or Zr could be checked. Other temperatures are nearly unchecked, and the cold values can be much lower still, as Si₃N₄'s was at 100 K.", "at_300_k_w_per_m_k": 0.963, "along_x_y_and_z_at_300_k_w_per_m_k": [1.06, 0.826, 1.0], "by_temperature_w_per_m_k": {"100 K": 0.462, "150 K": 0.656, "200 K": 0.791, "250 K": 0.889, "300 K": 0.963, "400 K": 1.07, "500 K": 1.13, "600 K": 1.17}}, "dielectric_response": {"method": "Perturbation theory in r²SCAN+rVV10 by our DFT code, on a shifted 2×2×2 mesh, with the ions' part from the harmonic modes at Γ. One soft mode can dominate that part in a cell.", "known_error": "These weren't themselves checked against measurements. In 356 oxide cells both constants were a median 2% above those of a method in VASP, whose static constant erred by about 25% against measured oxides. That one was 1.6 to 1.8 times too high for five of nine films with much La or Zr, and only 0.4 to 0.6 of the four highest measured constants, those of Nb₂O₅, SrTa₂O₆, LaLuO₃ and a bismuth borate.", "electronic_dielectric_constant": 2.18, "static_dielectric_constant": 3.91, "mean_born_charges_e": {"Al": 2.6, "O": -1.61, "Si": 3.2}}, "run_times": ["r²SCAN+rVV10 relaxation, perturbation theory with a field and Allen–Feldman sums in our DFT code (98 atoms): 385 s on 16 vCPUs (AMD EPYC)."]}